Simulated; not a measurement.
{"formula": "CaMnRhGe2", "space_group": "I-4m2", "property": "altermagnetism and spin splitting", "method": {"name": "r²SCAN", "program": "dft", "known_error": "Its classing of a given order agreed with a second analysis for all 137 antiferromagnets in our tests, so it is as sure as the calculated order and structure."}, "notes": ["In the calculated order, spins are opposed in half of the Mn–Mn pairs at 4.07 Å and in all at 5.76 Å. The real crystal's pattern can be another.", "The remaining notes are on the crystal's structure and ground state.", "r²SCAN can give a metal moments that are too large, or that the real one lacks, and can choose the wrong order."], "caution": "The crystal's structure or ground state is in some doubt; see the notes after the results.", "values": {"is_altermagnet": false, "largest_spin_moment_within_a_sphere_μB": 3.49}, "structure": {"cell": {"a": 4.07, "c": 10.859}, "sites": [["Ca", "2a", 0, 0, 0], ["Mn", "2c", 0, 0.5, 0.25], ["Rh", "2d", 0, 0.5, 0.75], ["Ge", "4e", 0, 0, 0.3816]], "relaxed_in": "r²SCAN", "starting_structure": "a calculated one, made by putting other elements into a structure from the Materials Project or the Crystallography Open Database and relaxing it with the learned potential PET-OMat"}, "ground_state": {"method": "r²SCAN", "program": "dft", "energy_above_hull_meV_per_atom": 32, "magnetic_order": "antiferromagnetic"}, "notes_on_the_results": {"notes": ["It isn't an altermagnet, since a translation takes one spin's atoms to the other's, which makes the two spins' bands the same at every k-point. None of the orders that were searched is one.", "The remaining notes are on the crystal's structure and ground state.", "In its magnetic order, a distortion shifts atoms by up to 0.01 Å, which is averaged out in the structure that is given."]}}